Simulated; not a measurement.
{"material": "Ce(001) on Ta₂C(01−12) (anti-CdI₂ structure)", "family": "metal films on conducting carbides and nitrides", "design": {"metal": "Ce(001)", "substrate": "Ta2C(01-12)"}, "interface": "Ce(001) on Ta₂C(01−12) (anti-CdI₂ structure)", "metal_structure": "fcc", "model": "A clean film on a clean face, at 0 K. It is strained to a common cell with at least six of its atoms to a layer, and never to a smaller one or a multiple of that, even where the two lattices match, so it usually meets the face at many different sites. The work of adhesion is the work to part them, or twice the metal's surface energy if that is less. The contact angle follows from it by the Young–Dupré equation.", "method": "r²SCAN+rVV10 with PAW at 450 eV, in the DFT code. The learned potential PET-MAD searched for the face's reconstruction and the film's placing, and DFT relaxed the lowest that it found, with the ceramic's lower half held and the film's outer layers rigid. There is no dipole correction. Each material's crystal and surface energy, and an insulator's band edges, were calculated once beforehand, and aren't among this design's timed runs.", "check_against_measurements": {"summary": "The work of adhesion was compared with published wetting, mostly read at second hand (Samsonov 1980, Xiao 1996, Nicholas 1998, Frage 2002, and others). Nearly all is of liquid drops, whose works were divided by 0.78, the median ratio of the liquids' measured tensions to the calculated surface energies. Only six pairs on these crystals were scored, too few for a verdict. Changes between Ag, Cu, Co and Ni on TiN were 0.89 J/m² off, against 1.68 for predicting none. The one change of substrate was 2.7 J/m² off, against a single doubtful angle for Co on ZrN, so the least change is supported only for a change of metal. On TiN and TiC, Ag, Cu, Co and Sn came out 0.5 to 1.2 J/m² too high. Pairs that reacted in the laboratory or were disputed were left out, though some are allowed here, such as Co on TiC. The angle was not scored, and the height is unchecked. Those six are all on the rock salt structure. Two that were found later, Cu on Mo₂C and Ag on Ti₂SnC, were missed by 0.1 and 0.2 J/m². The second was calculated to wet fully, so its value is just twice silver's surface energy. The other structures are unchecked, as are films of Sb, Bi and compounds.", "properties": {"work of adhesion": {"bar": "missed, with an error in a change of 1.30 J/m² where at most 0.45 was allowed, on 4 independent changes where 8 were needed", "least_change_taken_as_resolved": "1.5 J/m²"}}}, "known_limit": "The work to part is the strained film's, while the metal's surface energy is the unstrained one. The contact angle, the cap on the work of adhesion and any interface energy therefore mix the two, and may be biased where the strain changes the film's area by over 5%, as it does in this cell. The size of that bias wasn't calculated.", "caution": "Some of these results are doubtful; see the notes after them.", "work_of_adhesion_J_per_m2": 2.92, "work_to_part_J_per_m2": 3.38, "work_to_part_before_sides_relax_J_per_m2": 4.0, "work_to_part_by_PET_MAD_J_per_m2": 3.06, "given_back_as_sides_relax_J_per_m2": {"film": 0.51, "ceramic": 0.11}, "contact_angle_degrees": 0, "metal_surface_energy_J_per_m2": 1.46, "ceramic_surface_energy_mean_of_both_faces_J_per_m2": 3.46, "first_layer_above_highest_ceramic_atom_angstrom": 1.9, "first_layer_to_nearest_ceramic_atom": {"Ce–Ta": {"least_angstrom": 3.08, "mean_angstrom": 3.25, "film_atoms": 10, "film_atoms_near_the_least": 10, "near_means_within_angstrom": 0.35}, "Ce–C": {"least_angstrom": 2.51, "mean_angstrom": 3.23, "film_atoms": 10, "film_atoms_near_the_least": 5, "near_means_within_angstrom": 0.35}}, "in_the_top_angstrom_of_a_cell_of_the_bare_face": "2 Ta and 1 C", "area_angstrom2": 113.2, "film_principal_strains": [0.0618, -0.0015], "angle_as_laid_between_film_shortest_in_plane_bond_and_face_shortest_repeat_degrees": 25.2, "k_mesh": [4, 2, 1], "crystals": ["Ta₂C is indexed in P-3m1, with a = 3.103 Å, c = 4.933 Å, as DFT relaxed it. It started from the Crystallography Open Database's entry 8101059, which PET-MAD relaxed first."], "structure_relaxed_by_PET_MAD": {"cell_angstrom": [[0.0, 7.295, 0.0], [-15.514, 0.0, 0.0], [0.0, 0.0, 27.7]], "elements": ["Ta", "Ta", "Ta", "Ta", "Ta", "C", "C", "C", "C", "C", "Ta", "Ta", "Ta", "Ta", "Ta", "Ta", "Ta", "Ta", "Ta", "Ta", "C", "C", "C", "C", "C", "Ta", "Ta", "Ta", "Ta", "Ta", "Ta", "Ta", "Ta", "Ta", "Ta", "C", "C", "C", "C", "C", "Ta", "Ta", "Ta", "Ta", "Ta", "Ta", "Ta", "Ta", "Ta", "Ta", "C", "C", "C", "C", "C", "Ta", "Ta", "Ta", "Ta", "Ta", "Ta", "Ta", "Ta", "Ta", "Ta", "C", "C", "C", "C", "C", "Ta", "Ta", "Ta", "Ta", "Ta", "Ce", "Ce", "Ce", "Ce", "Ce", "Ce", "Ce", "Ce", "Ce", "Ce", "Ce", "Ce", "Ce", "Ce", "Ce", "Ce", "Ce", "Ce", "Ce", "Ce", "Ce", "Ce", "Ce", "Ce", "Ce", "Ce", "Ce", "Ce", "Ce", "Ce", "Ce", "Ce", "Ce", "Ce", "Ce", "Ce", "Ce", "Ce", "Ce", "Ce"], "positions_angstrom": [[-10.859, 5.422, 5.5], [-7.756, 5.422, 5.5], [-4.653, 5.422, 5.5], [-1.55, 5.422, 5.5], [-13.961, 5.422, 5.5], [-12.41, 3.929, 5.597], [-9.307, 3.929, 5.597], [-6.204, 3.929, 5.597], [-3.102, 3.929, 5.597], [-15.513, 3.929, 5.597], [-10.858, 2.494, 6.101], [-7.756, 2.494, 6.101], [-4.653, 2.494, 6.101], [-1.55, 2.494, 6.101], [-13.961, 2.494, 6.101], [-12.411, 0.162, 7.158], [-9.308, 0.162, 7.158], [-6.205, 0.162, 7.158], [-3.102, 0.162, 7.158], [-15.513, 0.162, 7.158], [-10.859, 5.945, 7.527], [-7.756, 5.945, 7.527], [-4.653, 5.945, 7.527], [-1.551, 5.945, 7.527], [-13.962, 5.945, 7.527], [-12.41, 4.449, 7.847], [-9.308, 4.449, 7.847], [-6.205, 4.449, 7.847], [-3.102, 4.449, 7.847], [-15.513, 4.449, 7.847], [-10.86, 2.131, 8.99], [-7.757, 2.131, 8.99], [-4.654, 2.131, 8.99], [-1.551, 2.131, 8.99], [-13.963, 2.131, 8.99], [-12.411, 0.624, 9.308], [-9.308, 0.624, 9.308], [-6.206, 0.624, 9.308], [-3.103, 0.624, 9.308], [0.0, 0.624, 9.308], [-10.86, 6.42, 9.636], [-7.759, 6.421, 9.639], [-4.656, 6.419, 9.647], [-1.55, 6.419, 9.647], [-13.962, 6.421, 9.642], [-12.408, 4.088, 10.794], [-9.311, 4.088, 10.784], [-6.2, 4.085, 10.784], [-3.104, 4.086, 10.801], [-15.514, 4.095, 10.799], [-10.859, 2.616, 11.162], [-7.759, 2.61, 11.15], [-4.653, 2.599, 11.146], [-1.548, 2.606, 11.152], [-13.961, 2.61, 11.162], [-12.405, 1.102, 11.468], [-9.316, 1.105, 11.468], [-6.209, 1.093, 11.484], [-3.102, 1.094, 11.473], [-15.513, 1.098, 11.482], [-10.845, 6.053, 12.532], [-7.746, 6.063, 12.541], [-4.646, 6.057, 12.576], [-1.56, 6.057, 12.583], [-13.962, 6.064, 12.559], [-12.409, 4.627, 12.951], [-9.298, 4.624, 12.932], [-6.2, 4.598, 12.92], [-3.109, 4.605, 12.958], [-15.505, 4.616, 12.963], [-10.853, 3.165, 13.28], [-7.769, 3.144, 13.231], [-4.665, 3.106, 13.242], [-1.534, 3.149, 13.235], [-13.946, 3.146, 13.24], [-3.18, 4.847, 15.507], [-2.932, 0.806, 14.893], [-0.019, 5.342, 15.407], [-6.277, 5.151, 15.344], [-6.237, 7.901, 15.036], [-12.318, 5.311, 15.414], [-9.292, 0.818, 14.803], [-9.149, 5.339, 15.401], [-15.547, 0.776, 15.018], [-12.399, 7.978, 14.768], [-3.124, 6.882, 17.312], [-1.603, 3.508, 17.357], [-0.038, 0.888, 17.729], [-6.314, 5.218, 18.029], [-4.652, 2.505, 17.19], [-10.768, 6.472, 17.474], [-9.582, 2.797, 16.678], [-7.463, 0.759, 17.486], [-13.894, 5.484, 17.675], [-12.372, 2.327, 16.911], [-3.904, 4.511, 19.89], [-2.353, 1.593, 19.89], [-0.802, 5.97, 19.89], [-7.007, 3.052, 19.89], [-5.456, 7.429, 19.89], [-11.662, 4.511, 19.89], [-10.11, 1.593, 19.89], [-8.559, 5.97, 19.89], [-14.764, 3.052, 19.89], [-13.213, 7.429, 19.89], [-3.129, 6.699, 22.2], [-1.577, 3.781, 22.2], [-0.026, 0.863, 22.2], [-6.232, 5.24, 22.2], [-4.68, 2.322, 22.2], [-10.886, 6.699, 22.2], [-9.334, 3.781, 22.2], [-7.783, 0.863, 22.2], [-13.989, 5.24, 22.2], [-12.437, 2.322, 22.2]]}, "structure_relaxed_by_DFT": {"cell_angstrom": [[0.0, 7.295, 0.0], [-15.514, 0.0, 0.0], [0.0, 0.0, 27.7]], "elements": ["Ta", "Ta", "Ta", "Ta", "Ta", "C", "C", "C", "C", "C", "Ta", "Ta", "Ta", "Ta", "Ta", "Ta", "Ta", "Ta", "Ta", "Ta", "C", "C", "C", "C", "C", "Ta", "Ta", "Ta", "Ta", "Ta", "Ta", "Ta", "Ta", "Ta", "Ta", "C", "C", "C", "C", "C", "Ta", "Ta", "Ta", "Ta", "Ta", "Ta", "Ta", "Ta", "Ta", "Ta", "C", "C", "C", "C", "C", "Ta", "Ta", "Ta", "Ta", "Ta", "Ta", "Ta", "Ta", "Ta", "Ta", "C", "C", "C", "C", "C", "Ta", "Ta", "Ta", "Ta", "Ta", "Ce", "Ce", "Ce", "Ce", "Ce", "Ce", "Ce", "Ce", "Ce", "Ce", "Ce", "Ce", "Ce", "Ce", "Ce", "Ce", "Ce", "Ce", "Ce", "Ce", "Ce", "Ce", "Ce", "Ce", "Ce", "Ce", "Ce", "Ce", "Ce", "Ce", "Ce", "Ce", "Ce", "Ce", "Ce", "Ce", "Ce", "Ce", "Ce", "Ce"], "positions_angstrom": [[-10.859, 5.422, 5.5], [-7.756, 5.422, 5.5], [-4.653, 5.422, 5.5], [-1.55, 5.422, 5.5], [-13.961, 5.422, 5.5], [-12.41, 3.929, 5.597], [-9.307, 3.929, 5.597], [-6.204, 3.929, 5.597], [-3.102, 3.929, 5.597], [-15.513, 3.929, 5.597], [-10.858, 2.494, 6.101], [-7.756, 2.494, 6.101], [-4.653, 2.494, 6.101], [-1.55, 2.494, 6.101], [-13.961, 2.494, 6.101], [-12.411, 0.162, 7.158], [-9.308, 0.162, 7.158], [-6.205, 0.162, 7.158], [-3.102, 0.162, 7.158], [-15.513, 0.162, 7.158], [-10.859, 5.945, 7.527], [-7.756, 5.945, 7.527], [-4.653, 5.945, 7.527], [-1.551, 5.945, 7.527], [-13.962, 5.945, 7.527], [-12.41, 4.449, 7.847], [-9.308, 4.449, 7.847], [-6.205, 4.449, 7.847], [-3.102, 4.449, 7.847], [-15.513, 4.449, 7.847], [-10.86, 2.131, 8.99], [-7.757, 2.131, 8.99], [-4.654, 2.131, 8.99], [-1.551, 2.131, 8.99], [-13.963, 2.131, 8.99], [-12.411, 0.624, 9.308], [-9.308, 0.624, 9.308], [-6.206, 0.624, 9.308], [-3.103, 0.624, 9.308], [0.0, 0.624, 9.308], [-10.859, 6.417, 9.609], [-7.756, 6.414, 9.619], [-4.655, 6.413, 9.621], [-1.551, 6.412, 9.619], [-13.962, 6.413, 9.626], [-12.418, 4.091, 10.779], [-9.307, 4.096, 10.764], [-6.209, 4.09, 10.776], [-3.108, 4.091, 10.79], [-15.515, 4.091, 10.797], [-10.859, 2.61, 11.123], [-7.761, 2.604, 11.118], [-4.655, 2.594, 11.112], [-1.553, 2.598, 11.122], [-13.962, 2.594, 11.131], [-12.399, 1.087, 11.465], [-9.309, 1.096, 11.442], [-6.211, 1.088, 11.47], [-3.102, 1.083, 11.456], [-15.516, 1.082, 11.467], [-10.866, 6.048, 12.512], [-7.756, 6.083, 12.526], [-4.662, 6.063, 12.569], [-1.569, 6.043, 12.572], [-13.976, 6.062, 12.577], [-12.426, 4.606, 12.919], [-9.302, 4.62, 12.896], [-6.214, 4.596, 12.897], [-3.125, 4.598, 12.947], [-15.511, 4.591, 12.96], [-10.86, 3.166, 13.219], [-7.779, 3.134, 13.212], [-4.674, 3.108, 13.2], [-1.555, 3.14, 13.219], [-13.949, 3.12, 13.222], [-3.252, 4.876, 15.512], [-2.899, 0.822, 14.779], [0.034, 5.174, 15.472], [-6.396, 5.132, 15.338], [-6.131, 7.93, 14.993], [-12.255, 5.17, 15.395], [-9.613, 0.762, 14.677], [-9.123, 5.371, 15.384], [-15.72, 0.669, 14.838], [-12.31, 7.923, 14.806], [-3.213, 6.94, 17.348], [-1.456, 3.475, 17.205], [0.068, 1.068, 17.523], [-6.294, 5.336, 18.022], [-4.464, 2.77, 17.233], [-10.494, 6.96, 17.936], [-9.29, 2.787, 16.568], [-7.36, 0.989, 17.52], [-13.775, 5.649, 17.638], [-12.984, 2.352, 16.986], [-3.86, 4.662, 19.766], [-2.309, 1.744, 19.766], [-0.757, 6.121, 19.766], [-6.963, 3.203, 19.766], [-5.411, 7.58, 19.766], [-11.617, 4.662, 19.766], [-10.066, 1.744, 19.766], [-8.514, 6.121, 19.766], [-14.72, 3.203, 19.766], [-13.168, 7.58, 19.766], [-3.084, 6.851, 22.076], [-1.533, 3.933, 22.076], [0.018, 1.015, 22.076], [-6.187, 5.392, 22.076], [-4.636, 2.474, 22.076], [-10.841, 6.851, 22.076], [-9.29, 3.933, 22.076], [-7.739, 1.015, 22.076], [-13.944, 5.392, 22.076], [-12.393, 2.474, 22.076]]}, "work_of_adhesion_is_capped": "The calculated work to part is larger than the metal's own work of cohesion, so the work of adhesion is the latter. The work to part is the interface's, and a margin of under about 0.1 J/m² doesn't settle which would break first.", "notes_on_the_results": {"warnings": ["The first layer's atoms have moved sideways against one another by 1.3 Å in rms, so that layer has turned or rearranged under the rest of the film, and the results are for that structure. In PET-MAD this placing takes 3.06 J/m² to part, against a median of 3.03 for all 16."]}, "run_times": ["search of a film's placings with PET-MAD (115 atoms): 150 s on 16 vCPUs (AMD EPYC).", "r²SCAN+rVV10 relaxation of a slab, 9 runs (40 to 115 atoms): 3,182 to 7,416 s each on 16 vCPUs (AMD EPYC, Intel Xeon).", "r²SCAN+rVV10 relaxation of a slab, 2 runs (75 atoms): 41 to 163 s each on 16 vCPUs (AMD EPYC)."]}